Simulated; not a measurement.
{"formula": "CrCoRu", "space_group": "P2_1/m", "property": "Bader charges", "method": {"name": "r²SCAN, with Bader's analysis of the density", "program": "our DFT code", "known_error": "In our tests on over 100 crystals, our DFT code's and VASP's mean charges of an element differed by 0.01 e in the median, and by about 0.3 e at most, in perchlorates, where our DFT code's match a calculation with all the electrons."}, "notes": ["A Bader charge is not an oxidation state: in a salt it's usually smaller, and in an alloy it also counts how the atoms share the space.", "Our own script averages the atoms' charges, and gives any maximum of the density on a bond between two like atoms of a non-metal or metalloid to those atoms.", "Electrons between the atoms, as in an electride, count as an atom's unless the density has a maximum there.", "The remaining notes are on the crystal's structure and ground state.", "r²SCAN puts the magnetic metals Cr, Fe and Co too low in energy beside many of their compounds, so one that has been made can seem unstable, most of all where that element is among its competing phases.", "r²SCAN can give a metal moments that are too large, or that the real one lacks, and can choose the wrong order."], "caution": "The crystal's structure or ground state is in some doubt; see the notes after the results.", "structure": {"cell": {"a": 4.54, "b": 4.188, "c": 4.513, "beta": 119.61}, "sites": [["Cr", "2e", 0.176, 0.25, 0.1748], ["Co", "2e", 0.4978, 0.25, 0.8428], ["Ru", "2e", 0.8182, 0.25, 0.4953]], "relaxed_in": "r²SCAN", "starting_structure": "a calculated one from the Alexandria database"}, "values": {"mean_charges_e": {"Cr": 0.73, "Co": -0.13, "Ru": -0.6}, "mean_basin_volumes_Å3": {"Cr": 10.1, "Co": 11.5, "Ru": 15.7}}, "ground_state": {"method": "r²SCAN", "program": "our DFT code", "energy_above_hull_meV_per_atom": 181, "magnetic_order": "ferrimagnetic"}, "notes_on_the_results": {"notes": ["The remaining notes are on the crystal's structure and ground state.", "The ground state leaves out spin–orbit coupling, which is strong on Ru, and can change or remove the moments, and with them the order and any gap."]}, "run_times": {"this_property": ["Our DFT code, r²SCAN single point with Bader charges (6 atoms, 1,152 k-points, spin-polarised): 46 s on 16 vCPUs (AMD EPYC)."]}}